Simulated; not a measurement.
{"formula": "Hf3Pt3As4", "space_group": "I-43d", "property": "band gap", "method": {"name": "HSE06, without phonons or spin–orbit coupling, but for the values that name the coupling", "program": "dft", "known_error": "In our tests on nine compounds of Pd, Pt or Ir without moments, none an oxide, fluoride or chloride, HSE06 missed the measured gap by 0.3 eV on average, either way."}, "notes": ["HSE06's band edges were sought on its k-mesh, at points where the ground state's bands lie at or near their edges, and where its own levels pointed to a narrower gap. So a place that symmetry doesn't fix is usually taken from those bands, and is only rough.", "The change that spin–orbit coupling makes to the gap is from HSE06 made self-consistent with it.", "HSE06's band edges weren't searched for again with the coupling, so its gap with that may really be narrower.", "Coordinates of k are in the reciprocal axes of the conventional cell."], "caution": "The crystal's structure or ground state is in some doubt; see the notes after the results.", "structure": {"cell": {"a": 9.01}, "sites": [["Hf", "12a", 0.375, 0, 0.25], ["Pt", "12b", 0.875, 0, 0.25], ["As", "16c", 0.0913, 0.0913, 0.0913]], "relaxed_in": "r²SCAN", "starting_structure": "a calculated one from the Open Quantum Materials Database"}, "values": {"band_gap_eV": 1.64, "gap_type": "indirect", "valence_top_at": "near k = (0.71, 0.24, 0.24)", "conduction_bottom_at": "Γ", "least_direct_gap_eV": 1.86, "least_direct_gap_at": "near k = (0.59, 0, 0)", "band_gap_with_spin_orbit_eV": 1.51, "least_direct_gap_with_spin_orbit_eV": 1.68}, "ground_state": {"method": "r²SCAN", "program": "dft", "energy_above_hull_meV_per_atom": 102, "band_gap_eV": 1.34, "band_gap_with_spin_orbit_eV": 1.24, "magnetic_order": "none"}, "notes_on_the_results": {"notes": ["The remaining notes are on the crystal's structure and ground state.", "The ground state's band edges weren't searched for again with spin–orbit coupling, so its gap with that may be too wide."]}, "run_times": {"this_property": ["HSE06 single point with band energies (20 atoms, 4×4×4 k-mesh, bands at 5 k-points): 2.0 min on 32 vCPUs (Intel Xeon).", "HSE06 single point with band energies (20 atoms, 3×3×3 k-mesh, bands at 2 k-points): 99 s on 16 vCPUs (Intel Xeon).", "HSE06+SOC single point with band energies (20 atoms, 3×3×3 k-mesh, bands at 2 k-points): 9.1 min on 32 vCPUs (Intel Xeon).", "Together these used 6.4 vCPU-hours."]}}